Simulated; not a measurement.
{"formula": "La3AgGeS7", "space_group": "P6_3", "property": "phonon spectrum", "method": {"name": "harmonic phonons by finite displacements in r²SCAN", "program": "The DFT code for the forces and phonopy 4.13 for the interpolation, with our own scripts for the force constants and sums", "known_error": "In our tests of r²SCAN on insulators without moments, the highest optical frequency at Γ, without any longitudinal shift, was typically 1.3% from the measured one (91 crystals) and the entropy at 298 K 1.2% (62), with nine in ten within about 6 and 4%, but one soft polar mode was 30% too low."}, "notes": ["The force constants are from frozen waves at 4 distinct wavevectors, on a superlattice that is at least 11 Å across.", "The LO–TO splitting is from Born charges and ε∞ found by perturbation theory with r²SCAN.", "The optical frequencies at Γ are without the shift of the longitudinal modes.", "The sums over the modes are given whether or not the crystal survives to each temperature, and leave out anharmonicity and thermal expansion.", "An instability between the calculated wavevectors could be missed, as could a weak one to a uniform strain.", "The Debye temperature is that of a Debye spectrum with the same mean frequency, and can lie far from the usual one, which rests on the sound waves.", "The dispersion's lines are in the reciprocal axes of the conventional cell, and run from Γ up to the wave that doubles the primitive cell. A point with * is interpolated, which is least sure for the lowest branches, and can make a real mode imaginary. At ζ = 0 the longitudinal modes have their shift for that direction.", "The remaining notes are on the crystal's structure and ground state.", "r²SCAN puts Cu's and Ag's filled d levels too high, so such a compound's gap is typically 0.6 to 1.1 eV too narrow, and can close."], "structure": {"cell": {"a": 10.502, "c": 5.877}, "sites": [["Ag", "2a", 0, 0, 0], ["La", "6c", 0.1238, 0.359, 0.0424], ["Ge", "2b", "1/3", "2/3", 0.6284], ["S", "2b", "1/3", "2/3", 0.2566], ["S", "6c", 0.0908, 0.2646, 0.5275], ["S", "6c", 0.1114, 0.5892, 0.7787]], "relaxed_in": "r²SCAN", "starting_structure": "a calculated one from the Materials Project"}, "values": {"has_imaginary_modes": false, "highest_frequency_cm-1": 430, "optical_frequencies_at_gamma_cm-1": [35, 54, 74, 74, 77, 77, 85, 85, 85, 88, 88, 91, 92, 92, 102, 102, 106, 106, 112, 118, 122, 122, 124, 124, 125, 144, 149, 162, 163, 163, 164, 164, 178, 178, 186, 186, 195, 195, 197, 197, 205, 206, 206, 207, 207, 211, 219, 219, 225, 246, 253, 253, 259, 270, 270, 270, 282, 292, 292, 293, 293, 360, 360, 367, 367, 380, 380, 418, 419], "highest_longitudinal_frequency_at_gamma_cm-1": 430, "frequencies_at_zone_boundary_cm-1": {"M": [30, 40, 46, 49, 53, 70, 72, 74, 76, 78, 80, 81, 85, 87, 91, 92, 93, 100, 103, 104, 105, 112, 115, 120, 120, 127, 130, 139, 140, 143, 158, 163, 168, 168, 169, 172, 173, 187, 190, 190, 197, 197, 199, 201, 203, 206, 207, 213, 214, 226, 231, 246, 250, 252, 252, 260, 269, 279, 281, 283, 291, 291, 294, 295, 360, 360, 367, 377, 381, 384, 418, 418], "A": [60, 60, 65, 65, 74, 74, 75, 75, 80, 80, 83, 83, 92, 92, 96, 96, 99, 99, 102, 102, 104, 104, 118, 118, 129, 129, 133, 133, 155, 155, 156, 156, 159, 159, 169, 169, 180, 180, 190, 190, 204, 204, 204, 204, 207, 207, 225, 225, 226, 226, 226, 226, 262, 262, 266, 266, 266, 266, 276, 276, 287, 287, 292, 292, 362, 362, 372, 372, 373, 373, 424, 424], "L": [65, 65, 67, 67, 71, 71, 76, 76, 80, 80, 82, 82, 84, 84, 97, 97, 102, 102, 105, 105, 108, 108, 124, 124, 126, 126, 130, 130, 152, 152, 158, 158, 160, 160, 167, 167, 188, 188, 192, 192, 197, 197, 204, 204, 205, 205, 219, 219, 227, 227, 234, 234, 256, 256, 265, 265, 268, 268, 281, 281, 287, 287, 292, 292, 362, 362, 373, 373, 374, 374, 423, 423]}, "dispersion_cm-1": {"(ζ, 0, 0)": {"ζ = 0": [0, 0, 0, 35, 54, 74, 75, 77, 77, 85, 85, 85, 88, 88, 91, 92, 92, 102, 102, 106, 108, 112, 118, 122, 122, 124, 125, 131, 144, 149, 162, 163, 164, 164, 166, 178, 178, 186, 186, 195, 195, 197, 199, 205, 206, 206, 207, 211, 219, 219, 225, 246, 253, 253, 254, 259, 270, 271, 282, 282, 292, 292, 293, 295, 360, 360, 367, 380, 380, 382, 418, 419], "ζ = 1/4*": [23, 24, 35, 43, 53, 68, 73, 75, 76, 79, 82, 82, 88, 90, 92, 92, 94, 101, 102, 105, 107, 112, 118, 119, 122, 124, 128, 134, 143, 146, 159, 163, 165, 166, 168, 176, 176, 187, 187, 194, 196, 197, 198, 203, 204, 206, 207, 210, 217, 223, 227, 247, 250, 253, 253, 259, 270, 274, 280, 284, 291, 292, 294, 295, 360, 360, 367, 378, 381, 383, 418, 419], "ζ = 1/2": [30, 40, 46, 49, 53, 70, 72, 74, 76, 78, 80, 81, 85, 87, 91, 92, 93, 100, 103, 104, 105, 112, 115, 120, 120, 127, 130, 139, 140, 143, 158, 163, 168, 168, 169, 172, 173, 187, 190, 190, 197, 197, 199, 201, 203, 206, 207, 213, 214, 226, 231, 246, 250, 252, 252, 260, 269, 279, 281, 283, 291, 291, 294, 295, 360, 360, 367, 377, 381, 384, 418, 418]}, "(ζ, ζ, 0)": {"ζ = 0": [0, 0, 0, 35, 54, 74, 75, 77, 77, 85, 85, 85, 88, 88, 91, 92, 92, 102, 102, 106, 108, 112, 118, 122, 122, 124, 125, 131, 144, 149, 162, 163, 164, 164, 166, 178, 178, 186, 186, 195, 195, 197, 199, 205, 206, 206, 207, 211, 219, 219, 225, 246, 253, 253, 254, 259, 270, 271, 282, 282, 292, 292, 293, 295, 360, 360, 367, 380, 380, 382, 418, 419], "ζ = 1/3*": [31, 47, 53, 53, 56, 56, 58, 78, 78, 83, 83, 84, 87, 87, 92, 92, 93, 95, 102, 102, 103, 112, 118, 118, 120, 129, 129, 140, 140, 141, 158, 166, 166, 167, 171, 172, 172, 190, 190, 190, 197, 198, 198, 203, 203, 204, 207, 212, 212, 226, 239, 239, 249, 252, 252, 265, 265, 279, 284, 285, 285, 291, 294, 294, 360, 360, 367, 379, 379, 383, 418, 418], "ζ = 1/2": [30, 40, 46, 49, 53, 70, 72, 74, 76, 78, 80, 81, 85, 87, 91, 92, 93, 100, 103, 104, 105, 112, 115, 120, 120, 127, 130, 139, 140, 143, 158, 163, 168, 168, 169, 172, 173, 187, 190, 190, 197, 197, 199, 201, 203, 206, 207, 213, 214, 226, 231, 246, 250, 252, 252, 260, 269, 279, 281, 283, 291, 291, 294, 295, 360, 360, 367, 377, 381, 384, 418, 418]}, "(0, 0, ζ)": {"ζ = 0": [0, 0, 0, 35, 54, 74, 74, 77, 77, 85, 85, 85, 88, 88, 91, 92, 92, 102, 102, 106, 106, 112, 120, 122, 122, 124, 124, 125, 144, 151, 163, 163, 164, 164, 177, 178, 178, 186, 195, 195, 197, 197, 197, 206, 206, 207, 207, 211, 219, 219, 225, 225, 253, 253, 259, 270, 270, 271, 271, 290, 292, 292, 293, 293, 360, 360, 367, 367, 380, 380, 419, 430], "ζ = 1/4*": [35, 37, 53, 63, 68, 73, 73, 74, 77, 79, 82, 88, 89, 90, 92, 92, 92, 102, 103, 105, 110, 110, 122, 124, 126, 127, 127, 130, 147, 150, 153, 160, 161, 164, 169, 178, 182, 184, 185, 199, 199, 200, 201, 203, 203, 209, 214, 218, 225, 225, 226, 228, 256, 258, 259, 268, 270, 271, 272, 284, 290, 291, 292, 294, 360, 362, 368, 369, 377, 378, 421, 427], "ζ = 1/2": [60, 60, 65, 65, 74, 74, 75, 75, 80, 80, 83, 83, 92, 92, 96, 96, 99, 99, 102, 102, 104, 104, 118, 118, 129, 129, 133, 133, 155, 155, 156, 156, 159, 159, 169, 169, 180, 180, 190, 190, 204, 204, 204, 204, 207, 207, 225, 225, 226, 226, 226, 226, 262, 262, 266, 266, 266, 266, 276, 276, 287, 287, 292, 292, 362, 362, 372, 372, 373, 373, 424, 424]}}, "density_of_states": {"bin_width_cm-1": 25, "percent_of_modes": [0, 2, 8, 13, 11, 6, 9, 9, 9, 4, 8, 9, 0, 0, 6, 3, 3, 0]}, "mean_frequency_cm-1": 187, "mean_frequency_by_element_cm-1": {"Ag": 106, "La": 105, "Ge": 212, "S": 231}, "debye_temperature_of_the_mean_frequency_K": 360, "widest_gap_cm-1": 65, "branch_groups": [{"branches": 64, "range_cm-1": [0, 295], "kinetic_energy_percent": {"S": 56, "La": 28}}, {"branches": 6, "range_cm-1": [360, 384], "kinetic_energy_percent": {"S": 78, "Ge": 21}}, {"branches": 2, "range_cm-1": [418, 430], "kinetic_energy_percent": {"S": 69, "Ge": 30}}], "zero_point_energy_meV_per_atom": 34.9, "vibrational_free_energy_meV_per_atom": {"50 K": 34, "100 K": 31, "200 K": 12, "298 K": -16, "600 K": -146, "1000 K": -377}, "vibrational_entropy_J_per_K_mol_atoms": {"50 K": 3.5, "100 K": 10.9, "200 K": 23.5, "298 K": 32.3, "600 K": 49.0, "1000 K": 61.5}, "isochoric_heat_capacity_J_per_K_mol_atoms": {"50 K": 6.9, "100 K": 14.6, "200 K": 21.0, "298 K": 23.0, "600 K": 24.4, "1000 K": 24.8}, "isochoric_specific_heat_at_298_K_J_per_g_K": 0.336, "mean_on_site_force_constant_N_per_m": {"Ag": 98, "La": 106, "Ge": 263, "S": 114}, "rms_displacement_along_one_axis_at_298_K_Å": {"Ag": 0.113, "La": 0.088, "Ge": 0.085, "S": 0.094}, "rms_displacement_along_one_axis_at_0_K_Å": {"Ag": 0.044, "La": 0.037, "Ge": 0.04, "S": 0.052}, "rms_displacement_by_axis_at_298_K_Å": {"Ag": {"c": 0.137, "perpendicular to c": 0.099}, "La": {"c": 0.089, "perpendicular to c": 0.087}, "Ge": {"c": 0.076, "perpendicular to c": 0.09}, "S": {"c": 0.094, "perpendicular to c": 0.094}}}, "ground_state": {"method": "r²SCAN", "program": "dft", "energy_above_hull_meV_per_atom": 0, "magnetic_order": "none"}, "notes_on_the_results": {"notes": ["The zone's boundary is listed only where a wave doubles the cell. The softest mode there has 92% of its kinetic energy on Ag, and moves the atoms mostly along c. Ag moves furthest."]}, "run_times": {"this_property": ["r²SCAN single point (24 atoms, 72 k-points): 71 s on 4 vCPUs (AMD EPYC).", "r²SCAN single point, 108 runs: from 33 s (24 atoms, 72 k-points) to 2.6 min (48 atoms, 36 k-points) on 16 vCPUs, summing to 2.1 h.", "r²SCAN DFPT permittivity and Born charges with their ground state (24 atoms, 45 k-points, further k-points of its own for the field's response): 66 s on 16 vCPUs (AMD EPYC).", "phonopy, phonon spectrum and thermal properties from given force constants (24 atoms): 7 s on 4 vCPUs (Intel Xeon).", "phonopy, phonon density of states from given force constants (24 atoms): 2 s on 4 vCPUs (Intel Xeon).", "phonopy, phonon dispersion from given force constants (24 atoms): 2 s on 4 vCPUs (Intel Xeon).", "Together these used 34 vCPU-hours."]}}